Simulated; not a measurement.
{"formula": "BaPuO4", "space_group": "Pbcm", "property": "orbital make-up of the electronic states", "method": {"name": "r²SCAN+U (U = 1 eV on Pu), with Löwdin's projections of the states", "program": "dft", "known_error": "We haven't tested it with a U on an f shell, and without a U another choice of orbitals often changes a share by 10 to 60% of itself, and typically moves a centre by 0.1 eV, or by 0.3 for an early metal's d and 0.7 for a metal's p."}, "notes": ["The DFT code projects the states on free atoms' orbitals, made orthogonal by Löwdin's method, and our own script averages over energy, so counts and shares are approximate.", "A shell's centre is the mean energy of the middle 80% of its filled states, over all its element's atoms, and its marks are the means around their 10% and 90% points. Its count includes its share of the bonds, so a formally empty shell has one too.", "What a shell has below the lowest energy that is counted, as in the 2s bands of N, O and F, is left out, so its count can be short.", "Energies are from the valence-band top, and states are counted down to −12 eV, or −17 for Ba 5p. A shell may have gaps between its marks, so its centre is a mean and needn't be a level. Weight in a distant band can pull a mark far out, and the centre too.", "The U lowers the filled states of the shell that it acts on and raises the empty ones, so these figures depend on its size.", "In reality the 5f states of Pu are much changed by spin–orbit coupling and by correlation, which are left out, so their figures are only a rough guide.", "The shares of the highest filled and the lowest empty state are means over any states that are degenerate with them. Those within 0.3 eV can differ, since a flatter band nearby can outweigh that state.", "The rest of the states lies in shells that aren't named, such as most elements' outer s, or in no orbital, as between the atoms. Most metals' empty p shells aren't projected on, so their neighbours' counts and shares take in part of that weight.", "The empty d shell of Ba is projected on for the shares, and not for the counts.", "The d shells of Ba and Pu are wide enough to take in part of the neighbours' states, so their weight in the filled states can be too high.", "These states are calculated without spin–orbit coupling, which would split Ba 5p.", "The remaining notes are on the crystal's structure and ground state.", "With spin–orbit coupling a gap in r²SCAN+U is usually too narrow, so it needn't be nearer the real one than the gap without.", "r²SCAN+U can choose the wrong magnetic order, or give one to a crystal that really has none."], "caution": "The crystal's structure or ground state is in some doubt; see the notes after the results.", "structure": {"cell": {"a": 5.646, "b": 8.151, "c": 8.277}, "sites": [["Ba", "4d", 0.47, 0.2003, 0.25], ["Pu", "4a", 0, 0, 0], ["O", "4c", 0.1548, 0.25, 0], ["O", "4d", 0.1201, 0.5253, 0.25], ["O", "8e", 0.2917, 0.5743, 0.571]], "relaxed_in": "r²SCAN+U (U = 1 eV on Pu)", "starting_structure": "a calculated one from the Alexandria database"}, "values": {"filled_shells": {"Ba 5p": {"electrons_per_atom": 5.9, "centre_eV": -11.04, "lower_mark_eV": -11.3, "upper_mark_eV": -9.9}, "Pu 6d": {"electrons_per_atom": 1.6, "centre_eV": -3.69, "lower_mark_eV": -5.3, "upper_mark_eV": -2.3}, "Pu 5f": {"electrons_per_atom": 4.8, "centre_eV": -2.05, "lower_mark_eV": -3.4, "upper_mark_eV": -0.5}, "O 2p": {"electrons_per_atom": 4.6, "centre_eV": -2.69, "lower_mark_eV": -4.3, "upper_mark_eV": -1.1}}, "shares_within_0.3_eV_of_the_valence_band_top_percent": {"Pu 5f": 63, "O 2p": 32, "Ba 5d": 1, "Pu 6d": 1, "the rest": 3}, "shares_within_0.3_eV_of_the_conduction_band_bottom_percent": {"Pu 5f": 82, "O 2p": 14, "Ba 5d": 1, "Pu 6d": 1, "the rest": 2}, "shares_of_the_highest_filled_state_percent": {"Pu 5f": 66, "O 2p": 31, "the rest": 3}, "shares_of_the_lowest_empty_state_percent": {"Pu 5f": 84, "O 2p": 12, "Ba 5d": 2, "the rest": 2}, "other_spins_edge_below_the_valence_band_top_eV": 0.73, "other_spins_edge_above_the_conduction_band_bottom_eV": 0.83, "top_and_bottom_have_opposite_spins": false}, "ground_state": {"method": "r²SCAN+U", "program": "dft", "energy_above_hull_meV_per_atom": 0, "magnetic_order": "ferromagnetic", "kind_of_order_is_decided_in_this_method": false}, "notes_on_the_results": {"notes": ["The highest energy at which Ba 5p holds most of the states is −10.74 eV, and the next band begins 5.75 eV above that.", "The remaining notes are on the crystal's structure and ground state.", "The ground state's moments on plutonium are the spins alone, without the orbital moments that spin–orbit coupling brings. The real moments on plutonium, and their order, may be quite different, or they may vanish.", "The magnetic order is undecided, since the lowest states are too close to rank with confidence.", "The electrons with a U may settle in several states, and this is the lowest that a search found in this cell."]}, "run_times": {"this_property": ["r²SCAN+U single point with density of states, 2 runs (24 atoms, 45 k-points, 490-point k-mesh for the density of states, spin-polarised): 2.5 to 3.1 min each on 16 vCPUs (Intel Xeon).", "Of these, the runs added for the analysis of the shells (methods run: r²SCAN+U) used 50 vCPU-minutes.", "Of these, the runs added for the analysis of the band edges (methods run: r²SCAN+U) used 39 vCPU-minutes.", "A calculation may also rest on runs that weren't added for it."]}}